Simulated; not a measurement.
{"case": "Te in place of Si at the interface of Sc₃Si₅(11-20) on Si(001)", "method": "The results below are calculated by density functional theory, and not measured. Each follows the name of its functional. The learned potential PET-MAD relaxed 259 starting structures. From its lowest, undistorted sites, forms found in other regions and displacements of the best, r²SCAN in our DFT code (PAW, 500 eV, Gaussian smearing of 0.1 eV) relaxed 31 to 0.02 eV/Å on a shifted 3×2 k-mesh, and gave the listed sites' values on 6×4. The slab has a dipole correction. Its two ends are held, at the distance that PET-MAD's relaxation or else the clean cell gave, unless r²SCAN's stress across it was over 0.3 GPa and so reset that. HSE06, also in our DFT code, ran on the whole cell at r²SCAN's structures. Its value is its difference from r²SCAN on 3×2, added to r²SCAN's. Taking that on 2×1 instead moves the energies and shifts that are given by up to 0.09 eV. For 4 of HSE06's sites our DFT code warned that a state with a gap or unpaired electrons might lie lower, which wasn't pursued. Band edges are the bulk crystal's in the same functional, placed in the cell by the potential at its atoms. For the lower density, only each region's lowest site, and any undistorted rival of a distorted one, were relaxed again by r²SCAN in a wider cell, with spin where they had it and values on 3×3. The meshes leave a change of under about 0.03 eV between the densities unresolved. A site has spin only where a moment is given. Nothing has spin–orbit coupling.", "check_against_measurements": "This method failed its check against measurements: r²SCAN missed 14 segregation and partition energies at silicides and germanides by 0.46 eV (root mean square), against 0.28 eV for guessing zero, though nearly all of those rest on one study each and about half weren't at equilibrium. Its shifts at the lowest site missed 22 measured changes in the effective barrier, mostly at unknown densities of dopant, by 0.26 eV, against 0.29 eV for guessing no change, and had the right sign for only 11 of the 15 that were 0.1 eV or more. No measurement tested the segregation energy from the semiconductor's interior, which site is lowest, the barriers themselves, or any value in HSE06 or at the lower density.", "numerical_checks": "In 24 cases at contacts, r²SCAN single points in VASP came within 0.08 eV of our DFT code's for one segregation energy each and any shift, and a finer k-mesh moved those by up to 0.04 eV. A longer search found no lower site for that energy but for a form of Se in Si that only a dense sheet can take. A slab thinner by a fifth moved four dopants' energies at one contact by up to 0.07 eV from the semiconductor's interior and 0.13 eV from the metal's.", "limits": "This is one ordered interface at 0 K, with one dopant atom in each cell. It has no steps, dislocations, vacancies, clusters or second phases, which can dominate a real sample, and nothing tests whether so much of the dopant would dissolve.", "interface": "Calculated figures here are r²SCAN's, unless another method is named. Sc₃Si₅ (AlB₂ type with ordered vacancies, space group P-62m, with a = 6.30 and c = 3.89 Å before straining) is laid with its (11-20) face on Si(001), and its [0 0 0 1] direction along the semiconductor's [1 −1 0]. The semiconductor has r²SCAN's own lattice, and the contact is strained to fit it, by −0.9% along that direction and +5.8% across it. That leaves it under a mean tension of 2.7 GPa, which a relaxed film lacks. That stress lowers a dopant's energy inside the contact by about 0.08 eV for each 5 Å³ that it adds, and does the opposite for one that shrinks the crystal. This orientation was picked because it fits a small cell, and needn't be the one in which a real film grows. The Si ends in a plane of 6 Si, with 1 bond between those atoms. The next plane has 4 Si, and the one over it 6 Sc. The bonds from the semiconductor to the contact, up to 1.2 times the sum of the covalent radii, are 12 Si–Sc of 2.97 to 3.13 Å and 8 Si–Si of 2.37 to 2.38 Å. The slab has 29 Å of the semiconductor under 17 Å of the contact. The contact's far face is held on the strained crystal's sites, and is bare. Hydrogen closes every bond of the semiconductor's far face. The learned potential PET-MAD searched over where each crystal ends and how the two lie, with single atoms of Sc and Si added or removed, and r²SCAN relaxed 10 of its lowest structures. The lowest of those was taken. Short anneals with that potential then found no lower arrangement of the same atoms. The search may have missed a lower structure, and kept only abrupt ones, so any mixing or further reaction of the two crystals is left out. The structure wasn't compared with a measured one.", "definitions": "The segregation energy is that of the cell with Te on the lowest site found at the interface, less that with it on the lowest found in one side's interior, both in place of Si. It is negative where the dopant prefers the interface, which reaches from about 3.6 Å under the boundary to 4.2 Å over it. The boundary is the height at which Si, below, meets Sc₃Si₅. The energies in sites count from that lowest site at the interface. Every cell is neutral and has one dopant, so in an interior too the dopants form a sheet. Its carriers can pass to the other side, 1 to 2 nm away, so that reference isn't a bulk crystal's at a set Fermi level. The shift is the doped cell's barrier for electrons less the clean cell's, from the electrostatic potential at the deep atoms of each side, so that it includes any band bending in the first 1 to 2 nm. The barrier for holes changes by as much the other way. A barrier lies between the Fermi level and a band edge of bulk Si, and is negative where the Fermi level is in that band. Te was also tried in place of Sc or as an interstitial, with DFT only where the potential put that near the lowest. Sites that replace different atoms are compared at the chemical potentials that the crystals Si and Sc₃Si₅ set.", "warnings": ["Some of these results are doubtful; see the notes after them."], "dopant_density_in_1e14_per_cm2": 1.12, "segregation_energy_eV": {"from the interior of Si": {"r2SCAN": -2.54, "HSE06": -2.53}, "from the interior of Sc₃Si₅": {"r2SCAN": -0.41, "HSE06": -0.39}}, "electron_barrier_shift_eV": {"r2SCAN": 0.02, "HSE06": 0.02}, "lowest_site_at_the_interface": {"relaxed_in": "r2SCAN", "place": "the third atomic layer of Sc₃Si₅", "sort": "in place of Si", "height_over_the_boundary_A": 2.8, "neighbours": "6 Sc at 2.90 to 2.95 Å", "replaces_atom": 170, "largest_move_of_another_atom_A": 1.7}, "partition_energy_eV": {"inside Sc₃Si₅ less inside Si": {"r2SCAN": -2.13, "HSE06": -2.14}}, "barriers_eV": {"r2SCAN": {"clean": {"for electrons": 0.06, "for holes": 0.71}, "doped": {"for electrons": 0.08, "for holes": 0.69}}, "HSE06": {"clean": {"for electrons": 0.14, "for holes": 1.01}, "doped": {"for electrons": 0.16, "for holes": 0.99}}}, "at_a_lower_density_in_r2SCAN": {"dopant_density_in_1e14_per_cm2": 0.56, "segregation_energy_eV": {"from the interior of Si": -2.75, "from the interior of Sc₃Si₅": -0.36}, "electron_barrier_shift_eV": 0.0, "neighbours_at_the_interface": "6 Sc at 2.89 to 2.95 Å"}, "sites": [{"relaxed_in": "r2SCAN", "place": "the interior of Si", "sort": "in place of Si", "height_over_the_boundary_A": -15.6, "neighbours": "2 Si at 2.53 Å", "replaces_atom": 63, "an_atom_beside_it_bonds_to_one_beside_its_copy_in_the_next_cell": true, "largest_move_of_another_atom_A": 0.8, "counts_as_the_interface": false, "energy_eV": {"r2SCAN": 2.54, "HSE06": 2.53}, "raises_the_upper_ends_levels_against_the_lowers_by_eV": {"r2SCAN": -0.19}}, {"relaxed_in": "r2SCAN", "place": "the seventh atomic layer of Si", "sort": "in place of Si", "height_over_the_boundary_A": -8.8, "neighbours": "2 Si at 2.53 Å", "replaces_atom": 101, "an_atom_beside_it_bonds_to_one_beside_its_copy_in_the_next_cell": true, "largest_move_of_another_atom_A": 0.8, "counts_as_the_interface": false, "energy_eV": {"r2SCAN": 2.39}, "raises_the_upper_ends_levels_against_the_lowers_by_eV": {"r2SCAN": 0.11}}, {"relaxed_in": "r2SCAN", "place": "the third atomic layer of Si", "sort": "in place of Si", "height_over_the_boundary_A": -3.4, "neighbours": "4 Si at 2.58 to 2.69 Å", "replaces_atom": 127, "largest_move_of_another_atom_A": 0.8, "counts_as_the_interface": true, "energy_eV": {"r2SCAN": 2.46, "HSE06": 2.46}, "electron_barrier_shift_eV": {"r2SCAN": -0.08, "HSE06": -0.14}}, {"relaxed_in": "r2SCAN", "place": "the first atomic layer of Si", "sort": "in place of Si", "height_over_the_boundary_A": -0.6, "neighbours": "3 Si at 2.65 to 2.75 Å and 2 Sc at 3.25 to 3.26 Å", "replaces_atom": 129, "largest_move_of_another_atom_A": 0.8, "counts_as_the_interface": true, "energy_eV": {"r2SCAN": 0.94}, "electron_barrier_shift_eV": {"r2SCAN": -0.08}}, {"relaxed_in": "r2SCAN", "place": "the interface", "sort": "in place of Si", "height_over_the_boundary_A": 0.6, "neighbours": "4 Sc at 2.88 to 2.90 Å", "replaces_atom": 154, "moved_off_that_site_A": 1.9, "counts_as_the_interface": true, "energy_eV": {"r2SCAN": 0.45}, "electron_barrier_shift_eV": {"r2SCAN": 0.06}}, {"relaxed_in": "r2SCAN", "place": "the first atomic layer of Sc₃Si₅", "sort": "in place of Si", "height_over_the_boundary_A": 0.6, "neighbours": "4 Sc at 2.95 Å", "replaces_atom": 137, "an_atom_beside_it_bonds_to_one_beside_its_copy_in_the_next_cell": true, "largest_move_of_another_atom_A": 0.8, "counts_as_the_interface": true, "energy_eV": {"r2SCAN": 0.43}, "electron_barrier_shift_eV": {"r2SCAN": null}}, {"relaxed_in": "r2SCAN", "place": "the third atomic layer of Sc₃Si₅", "sort": "in place of Si", "height_over_the_boundary_A": 2.8, "neighbours": "6 Sc at 2.90 to 2.95 Å", "replaces_atom": 170, "largest_move_of_another_atom_A": 1.7, "counts_as_the_interface": true, "energy_eV": {"r2SCAN": 0.0, "HSE06": 0.0}, "electron_barrier_shift_eV": {"r2SCAN": 0.02, "HSE06": 0.02}}, {"relaxed_in": "r2SCAN", "place": "the fourth atomic layer of Sc₃Si₅", "sort": "in place of Si", "height_over_the_boundary_A": 3.9, "neighbours": "6 Sc at 2.94 to 2.99 Å", "replaces_atom": 172, "largest_move_of_another_atom_A": 1.4, "counts_as_the_interface": true, "energy_eV": {"r2SCAN": 0.42}, "electron_barrier_shift_eV": {"r2SCAN": -0.11}}, {"relaxed_in": "r2SCAN", "place": "the interior of Sc₃Si₅", "sort": "in place of Si", "height_over_the_boundary_A": 10.0, "neighbours": "6 Sc at 2.92 to 2.99 Å", "replaces_atom": 216, "largest_move_of_another_atom_A": 1.4, "counts_as_the_interface": false, "energy_eV": {"r2SCAN": 0.41, "HSE06": 0.39}}], "change_in_an_electrons_potential_energy": {"about": "In r²SCAN, with the dopant on that lowest site: the median over the other atoms in slices of 4 Å, against the deep atoms of Si.", "height_over_the_boundary_A": [-29, -27, -22, -18, -14, -10, -6, -2, 2, 6, 10, 14, 17], "eV": [0.0, 0.0, 0.0, 0.0, 0.0, 0.0, 0.0, 0.0, -0.05, -0.12, 0.03, -0.03, -0.04]}, "why_null": ["For a shift in sites: a site's form may exist only in a dense sheet, and no wider cell bore it out."], "structures": {"about": "Cartesian positions in Å, both relaxed in r²SCAN. The doped one has the lowest site at the interface, and began from PET-MAD's relaxed structure. Atoms count from 1.", "cell": [[7.6993, 0.0, 0.0], [0.0, 11.5489, 0.0], [0.0, 0.0, 61.4403]], "boundary_z": 37.01, "held_atoms": [1, 2, 9, 10, 17, 18, 25, 26, 33, 34, 41, 42, 49, 50, 51, 52, 53, 54, 55, 56, 57, 58, 59, 60, 203, 204, 205, 206, 207, 208, 231, 232, 233, 234, 235, 236], "clean": ["Si 1.612 9.623 7.817", "Si 1.960 11.547 9.103", "Si 3.880 7.698 10.462", "Si 3.843 9.622 11.823", "Si 5.769 5.773 13.184", "Si 5.771 7.698 14.546", "Si 7.696 3.849 15.907", "Si 7.696 5.773 17.268", "Si 1.611 1.923 7.817", "Si 1.960 3.848 9.103", "Si 3.880 11.547 10.463", "Si 3.843 1.923 11.823", "Si 5.768 9.623 13.184", "Si 5.771 11.548 14.545", "Si 7.696 7.698 15.907", "Si 7.696 9.623 17.268", "Si 1.612 5.772 7.815", "Si 1.960 7.697 9.101", "Si 3.880 3.848 10.462", "Si 3.844 5.773 11.822", "Si 5.768 1.924 13.184", "Si 5.771 3.849 14.545", "Si 7.696 11.548 15.907", "Si 7.696 1.924 17.268", "Si 5.461 9.623 7.817", "Si 5.809 11.547 9.104", "Si 0.031 7.698 10.462", "Si 7.694 9.623 11.823", "Si 1.919 5.773 13.184", "Si 1.922 7.698 14.546", "Si 3.846 3.849 15.907", "Si 3.847 5.773 17.270", "Si 5.461 1.923 7.818", "Si 5.810 3.848 9.103", "Si 0.031 11.548 10.463", "Si 7.693 1.924 11.823", "Si 1.919 9.623 13.184", "Si 1.922 11.548 14.546", "Si 3.846 7.698 15.908", "Si 3.847 9.623 17.269", "Si 5.461 5.773 7.819", "Si 5.810 7.699 9.102", "Si 0.031 3.848 10.463", "Si 7.693 5.774 11.823", "Si 1.919 1.924 13.184", "Si 1.922 3.849 14.545", "Si 3.846 11.548 15.908", "Si 3.847 1.924 17.270", "H 0.139 9.620 7.616", "H 2.179 9.625 6.444", "H 0.138 1.923 7.613", "H 2.178 1.923 6.444", "H 0.140 5.771 7.607", "H 2.183 5.771 6.444", "H 6.030 9.625 6.444", "H 3.989 9.624 7.611", "H 3.988 1.925 7.616", "H 6.027 1.922 6.444", "H 6.025 5.771 6.445", "H 3.988 5.775 7.619", "Si 1.921 1.924 18.631", "Si 1.921 3.849 19.993", "Si 3.847 11.548 21.353", "Si 3.847 1.924 22.714", "Si 5.771 9.623 24.077", "Si 5.768 11.547 25.440", "Si 7.697 7.697 26.792", "Si 7.697 9.624 28.146", "Si 1.915 5.775 29.522", "Si 1.898 7.696 30.891", "Si 3.847 3.857 32.232", "Si 1.921 5.773 18.631", "Si 1.922 7.698 19.992", "Si 3.847 3.849 21.352", "Si 3.847 5.773 22.714", "Si 5.769 1.923 24.079", "Si 5.769 3.849 25.440", "Si 7.697 0.002 26.793", "Si 7.697 1.924 28.158", "Si 1.897 9.624 29.532", "Si 1.901 0.002 30.892", "Si 3.847 7.711 32.206", "Si 1.921 9.623 18.631", "Si 1.921 11.548 19.992", "Si 3.847 7.698 21.353", "Si 3.847 9.624 22.714", "Si 5.769 5.774 24.079", "Si 5.767 7.700 25.440", "Si 7.697 3.848 26.797", "Si 7.697 5.775 28.154", "Si 1.920 1.922 29.522", "Si 1.921 3.849 30.879", "Si 3.847 11.531 32.213", "Si 5.772 1.924 18.631", "Si 5.773 3.849 19.993", "Si 7.697 11.548 21.355", "Si 7.697 1.923 22.720", "Si 1.924 9.623 24.077", "Si 1.926 11.547 25.440", "Si 3.847 7.705 26.812", "Si 3.847 9.624 28.191", "Si 5.779 5.775 29.522", "Si 5.795 7.696 30.891", "Si 7.696 3.840 32.241", "Si 5.772 5.773 18.631", "Si 5.772 7.698 19.992", "Si 7.697 3.849 21.358", "Si 7.697 5.775 22.720", "Si 1.926 1.923 24.079", "Si 1.925 3.849 25.440", "Si 3.847 11.541 26.810", "Si 3.847 1.920 28.165", "Si 5.797 9.624 29.532", "Si 5.793 0.002 30.892", "Si 7.696 7.661 32.301", "Si 5.772 9.623 18.631", "Si 5.772 11.548 19.992", "Si 7.697 7.698 21.355", "Si 7.697 9.623 22.717", "Si 1.925 5.774 24.079", "Si 1.927 7.700 25.440", "Si 3.847 3.849 26.807", "Si 3.847 5.777 28.168", "Si 5.774 1.922 29.522", "Si 5.773 3.849 30.879", "Si 7.696 0.042 32.299", "Si 3.846 5.809 33.565", "Si 5.703 2.028 34.978", "Si 5.066 3.852 36.390", "Si 7.696 0.201 37.576", "Si 3.847 9.616 33.587", "Si 5.723 5.667 34.976", "Si 5.811 7.656 36.257", "Si 3.846 1.902 33.548", "Si 5.766 9.623 34.952", "Si 5.719 0.039 36.260", "Si 7.696 7.516 37.722", "Si 7.696 5.704 33.667", "Si 1.990 2.028 34.978", "Si 2.627 3.852 36.390", "Si 3.846 0.170 37.734", "Si 7.696 9.631 33.609", "Si 1.970 5.667 34.976", "Si 1.881 7.657 36.257", "Si 7.696 1.983 33.689", "Si 1.927 9.623 34.952", "Si 1.974 0.039 36.260", "Si 3.846 7.515 37.580", "Sc 5.730 5.645 38.665", "Sc 5.792 2.062 38.659", "Sc 5.774 9.625 38.505", "Si 7.696 8.463 40.031", "Si 7.696 11.102 39.849", "Si 7.696 3.878 39.493", "Si 7.696 1.880 40.725", "Si 7.696 5.928 40.666", "Sc 5.781 0.092 41.779", "Sc 5.760 7.609 41.782", "Sc 5.772 3.851 41.670", "Si 7.696 2.369 43.061", "Si 7.696 5.395 43.002", "Si 7.696 9.623 42.428", "Si 7.696 7.673 43.831", "Si 7.696 0.046 43.830", "Sc 1.963 5.645 38.665", "Sc 1.901 2.062 38.659", "Sc 1.918 9.625 38.506", "Si 3.846 8.142 39.850", "Si 3.846 10.765 40.042", "Si 3.846 3.824 39.543", "Si 3.846 1.756 40.666", "Si 3.846 5.828 40.740", "Sc 1.912 0.092 41.779", "Sc 1.932 7.609 41.782", "Sc 1.921 3.851 41.670", "Si 3.846 2.286 42.998", "Si 3.846 5.348 43.068", "Si 3.846 9.626 42.438", "Si 3.846 7.661 43.840", "Si 3.846 0.022 43.839", "Sc 5.782 5.914 44.964", "Sc 5.764 1.788 44.961", "Sc 5.775 9.625 44.739", "Si 7.696 8.082 46.165", "Si 7.696 11.174 46.166", "Si 7.696 3.846 45.509", "Si 7.696 1.919 46.977", "Si 7.696 5.784 46.978", "Sc 5.770 0.152 48.126", "Sc 5.772 7.549 48.126", "Sc 5.769 3.851 47.872", "Si 7.696 2.297 49.312", "Si 7.696 5.402 49.315", "Si 7.696 9.626 48.685", "Si 7.696 7.701 50.164", "Si 7.696 -0.001 50.164", "Sc 5.771 5.949 51.251", "Sc 5.772 1.751 51.251", "Sc 5.772 9.624 51.050", "Si 7.696 8.220 52.550", "Si 7.696 11.029 52.549", "Si 7.696 3.850 51.865", "Si 7.696 1.890 53.252", "Si 7.696 5.809 53.252", "Sc 5.771 0.134 54.376", "Sc 5.771 7.565 54.376", "Sc 5.771 3.849 54.126", "Si 7.696 9.624 54.940", "Sc 1.911 5.914 44.963", "Sc 1.928 1.788 44.961", "Sc 1.917 9.625 44.739", "Si 3.846 8.094 46.174", "Si 3.846 11.153 46.172", "Si 3.846 3.856 45.514", "Si 3.846 1.911 46.975", "Si 3.846 5.789 46.975", "Sc 1.922 0.152 48.126", "Sc 1.920 7.549 48.126", "Sc 1.924 3.851 47.872", "Si 3.846 2.293 49.312", "Si 3.847 5.407 49.311", "Si 3.846 9.624 48.685", "Si 3.846 7.702 50.164", "Si 3.846 -0.002 50.165", "Sc 1.922 5.949 51.251", "Sc 1.921 1.751 51.251", "Sc 1.921 9.624 51.050", "Si 3.847 8.220 52.549", "Si 3.847 11.027 52.550", "Si 3.847 3.849 51.864", "Si 3.846 1.890 53.252", "Si 3.846 5.809 53.252", "Sc 1.922 0.134 54.376", "Sc 1.922 7.565 54.376", "Sc 1.922 3.849 54.126", "Si 3.846 9.624 54.940"], "doped": ["Si 1.612 9.623 7.662", "Si 1.960 11.547 8.947", "Si 3.880 7.698 10.306", "Si 3.843 9.622 11.666", "Si 5.768 5.773 13.026", "Si 5.771 7.698 14.387", "Si 7.696 3.849 15.748", "Si 7.696 5.773 17.109", "Si 1.611 1.923 7.661", "Si 1.960 3.848 8.947", "Si 3.880 11.547 10.307", "Si 3.843 1.923 11.666", "Si 5.768 9.623 13.026", "Si 5.771 11.548 14.387", "Si 7.696 7.698 15.748", "Si 7.696 9.623 17.108", "Si 1.612 5.772 7.660", "Si 1.960 7.697 8.946", "Si 3.881 3.848 10.306", "Si 3.844 5.773 11.665", "Si 5.768 1.924 13.026", "Si 5.771 3.848 14.387", "Si 7.696 11.548 15.748", "Si 7.696 1.924 17.109", "Si 5.461 9.623 7.661", "Si 5.809 11.547 8.948", "Si 0.031 7.698 10.306", "Si 7.693 9.623 11.666", "Si 1.919 5.773 13.026", "Si 1.922 7.698 14.387", "Si 3.846 3.849 15.748", "Si 3.846 5.773 17.110", "Si 5.461 1.923 7.662", "Si 5.810 3.848 8.947", "Si 0.031 11.547 10.306", "Si 7.693 1.923 11.666", "Si 1.919 9.623 13.027", "Si 1.922 11.548 14.387", "Si 3.846 7.698 15.748", "Si 3.846 9.623 17.109", "Si 5.461 5.773 7.663", "Si 5.810 7.699 8.947", "Si 0.031 3.848 10.306", "Si 7.693 5.773 11.666", "Si 1.919 1.924 13.026", "Si 1.921 3.849 14.387", "Si 3.846 11.548 15.748", "Si 3.846 1.924 17.110", "H 0.139 9.620 7.460", "H 2.179 9.625 6.289", "H 0.138 1.923 7.458", "H 2.178 1.923 6.288", "H 0.140 5.771 7.451", "H 2.183 5.771 6.288", "H 6.030 9.625 6.289", "H 3.989 9.624 7.455", "H 3.988 1.925 7.460", "H 6.027 1.922 6.289", "H 6.025 5.771 6.289", "H 3.988 5.775 7.464", "Si 1.921 1.924 18.470", "Si 1.920 3.849 19.832", "Si 3.846 11.548 21.191", "Si 3.847 1.924 22.551", "Si 5.771 9.623 23.914", "Si 5.768 11.546 25.277", "Si 7.696 7.697 26.631", "Si 7.696 9.623 27.986", "Si 1.920 5.771 29.353", "Si 1.902 7.688 30.722", "Si 3.847 3.849 32.078", "Si 1.921 5.773 18.470", "Si 1.921 7.699 19.831", "Si 3.846 3.849 21.191", "Si 3.847 5.774 22.551", "Si 5.769 1.922 23.915", "Si 5.770 3.849 25.272", "Si 7.696 0.001 26.631", "Si 7.696 1.926 27.991", "Si 1.899 9.623 29.370", "Si 1.902 0.009 30.721", "Si 3.847 7.700 32.043", "Si 1.921 9.623 18.470", "Si 1.921 11.548 19.831", "Si 3.846 7.699 21.191", "Si 3.847 9.623 22.552", "Si 5.769 5.776 23.915", "Si 5.768 7.701 25.277", "Si 7.696 3.849 26.629", "Si 7.696 5.771 27.991", "Si 1.920 1.927 29.353", "Si 1.924 3.849 30.716", "Si 3.847 11.545 32.042", "Si 5.772 1.924 18.470", "Si 5.772 3.849 19.832", "Si 7.696 11.548 21.192", "Si 7.696 1.922 22.556", "Si 1.923 9.623 23.914", "Si 1.925 11.546 25.277", "Si 3.847 7.706 26.646", "Si 3.847 9.623 28.026", "Si 5.774 5.771 29.353", "Si 5.792 7.688 30.722", "Si 7.696 3.849 32.070", "Si 5.772 5.773 18.470", "Si 5.772 7.699 19.831", "Si 7.696 3.849 21.196", "Si 7.696 5.776 22.556", "Si 1.924 1.922 23.915", "Si 1.924 3.849 25.272", "Si 3.847 11.541 26.646", "Si 3.847 1.923 27.996", "Si 5.794 9.623 29.370", "Si 5.792 0.009 30.722", "Si 7.696 7.645 32.124", "Si 5.771 9.623 18.470", "Si 5.772 11.548 19.831", "Si 7.696 7.699 21.193", "Si 7.696 9.623 22.554", "Si 1.924 5.776 23.915", "Si 1.925 7.700 25.277", "Si 3.847 3.849 26.636", "Si 3.847 5.775 27.996", "Si 5.774 1.927 29.353", "Si 5.769 3.849 30.716", "Si 7.696 0.052 32.123", "Si 3.847 5.799 33.410", "Si 5.721 2.039 34.825", "Si 5.071 3.847 36.264", "Si 7.696 0.128 37.471", "Si 3.847 9.623 33.398", "Si 5.721 5.657 34.827", "Si 5.790 7.673 36.069", "Si 3.847 1.897 33.409", "Si 5.771 9.623 34.750", "Si 5.791 0.024 36.069", "Si 7.696 7.571 37.469", "Si 7.696 5.702 33.515", "Si 1.972 2.039 34.826", "Si 2.623 3.848 36.264", "Si 3.847 0.075 37.397", "Si 7.696 9.623 33.405", "Si 1.972 5.657 34.827", "Si 1.904 7.673 36.069", "Si 7.696 1.995 33.513", "Si 1.922 9.623 34.750", "Si 1.902 0.024 36.069", "Si 3.847 7.626 37.399", "Sc 5.835 5.734 38.532", "Sc 5.834 1.965 38.531", "Sc 5.677 9.624 38.470", "Si 7.696 8.257 39.749", "Si 7.696 10.984 39.752", "Si 7.696 3.848 39.333", "Si 7.696 1.846 40.610", "Si 7.696 5.852 40.610", "Sc 5.781 0.010 41.690", "Sc 5.781 7.687 41.691", "Sc 5.856 3.849 41.736", "Si 7.696 2.250 42.990", "Si 7.696 5.448 42.990", "Si 7.696 9.623 42.433", "Si 7.696 7.665 43.843", "Si 7.696 0.033 43.842", "Sc 1.858 5.733 38.531", "Sc 1.859 1.965 38.532", "Sc 2.017 9.624 38.470", "Si 3.847 7.337 39.703", "Si 3.847 9.622 40.499", "Te 3.846 3.850 39.638", "Si 3.847 0.357 39.702", "Si 3.847 5.830 42.378", "Sc 1.912 0.010 41.690", "Sc 1.912 7.687 41.691", "Sc 1.837 3.849 41.736", "Si 3.847 1.869 42.375", "Si 3.847 3.849 43.687", "Si 3.847 9.622 42.769", "Si 3.847 7.628 43.932", "Si 3.847 0.071 43.927", "Sc 5.710 5.789 44.873", "Sc 5.710 1.909 44.873", "Sc 5.805 9.624 44.779", "Si 7.696 8.088 46.184", "Si 7.696 11.161 46.184", "Si 7.696 3.849 45.436", "Si 7.696 1.923 46.933", "Si 7.696 5.777 46.933", "Sc 5.783 0.130 48.117", "Sc 5.783 7.571 48.118", "Sc 5.778 3.850 47.915", "Si 7.696 2.270 49.288", "Si 7.696 5.431 49.288", "Si 7.696 9.625 48.696", "Si 7.696 7.700 50.169", "Si 7.696 0.001 50.169", "Sc 5.771 5.943 51.242", "Sc 5.771 1.758 51.243", "Sc 5.777 9.625 51.056", "Si 7.696 8.217 52.553", "Si 7.696 11.033 52.552", "Si 7.696 3.849 51.857", "Si 7.696 1.890 53.252", "Si 7.696 5.809 53.252", "Sc 5.771 0.134 54.376", "Sc 5.771 7.565 54.376", "Sc 5.771 3.849 54.126", "Si 7.696 9.624 54.940", "Sc 1.983 5.789 44.873", "Sc 1.983 1.909 44.873", "Sc 1.888 9.624 44.779", "Si 3.847 8.297 46.267", "Si 3.847 10.963 46.261", "Si 3.847 3.851 45.968", "Si 3.847 1.754 46.965", "Si 3.847 5.950 46.964", "Sc 1.911 0.130 48.118", "Sc 1.910 7.571 48.118", "Sc 1.915 3.850 47.915", "Si 3.847 2.264 49.286", "Si 3.847 5.438 49.284", "Si 3.847 9.624 48.694", "Si 3.847 7.703 50.165", "Si 3.847 -0.003 50.164", "Sc 1.922 5.943 51.243", "Sc 1.922 1.757 51.243", "Sc 1.916 9.625 51.056", "Si 3.847 8.219 52.550", "Si 3.847 11.032 52.549", "Si 3.847 3.850 51.866", "Si 3.847 1.890 53.252", "Si 3.847 5.809 53.252", "Sc 1.922 0.134 54.376", "Sc 1.922 7.565 54.376", "Sc 1.922 3.849 54.126", "Si 3.847 9.624 54.940"]}, "notes_on_the_results": {"warnings": ["On some of the other sites r²SCAN's Fermi level reaches a band edge, which limits their shifts.", "On one or more of the main sites, an atom beside Te bonds to one beside its copy in the next cell. A lone dopant may not be able to take that form, so any values at the lower density are the better guide.", "In r²SCAN the segregation energy from Si changes by −0.21 eV at the lower density, so the main value isn't a lone dopant's."]}, "run_times": ["r²SCAN relaxation in our DFT code, 54 runs (236 to 237 atoms): 258 to 1,100 s each on 16 vCPUs (AMD EPYC, Intel Xeon).", "search of the dopant's sites with the learned potential PET-MAD (236 atoms): 886 s on 16 vCPUs (AMD EPYC).", "r²SCAN single point in our DFT code, 15 runs (2 to 236 atoms): 3 to 722 s each on 16 vCPUs (AMD EPYC, Intel Xeon).", "r²SCAN single point in our DFT code, 12 runs (236 to 472 atoms): 298 to 717 s each on 32 vCPUs (AMD EPYC, Intel Xeon).", "HSE06 single point in our DFT code, 9 runs (236 atoms): 108 to 418 s each on 32 vCPUs (AMD EPYC).", "HSE06 single point in our DFT code (236 atoms): 242 s on 16 vCPUs (AMD EPYC).", "r²SCAN relaxation in our DFT code, 5 runs (472 atoms): 457 to 1,583 s each on 32 vCPUs (AMD EPYC, Intel Xeon).", "run in our DFT code that needed a larger machine (472 atoms): 691 s on 32 vCPUs (AMD EPYC).", "r²SCAN single point in our DFT code (472 atoms): 498 s on 60 vCPUs (AMD EPYC).", "r²SCAN band edges of a bulk crystal in our DFT code, 2 runs (2 atoms): 5 s each on 16 vCPUs (AMD EPYC).", "HSE06 band edges of a bulk crystal in our DFT code (2 atoms): 7 s on 16 vCPUs (AMD EPYC)."]}